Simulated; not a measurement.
{"material": "amorphous Si₇₄Li₂₀Ca₆ oxide", "nominal_atomic_percent": {"Ca": 2.27, "Li": 7.58, "O": 62.12, "Si": 28.03}, "how_its_cells_were_made": "The learned potential PET-MAD-S 1.6 cooled 6 melts of about 100 atoms (starting temperature 4100 to 4500 K) at 110 to 120 K/ps, with its pressure corrected to DFT's, to 45% of their starting temperature, and then to 300 K in a few ps. VASP, in r²SCAN+rVV10 without spin, then relaxed each glass's atoms and volume at 0 K. Springs kept the hot anions from pairing. So fast a quench leaves more disorder than a real glass has, and the composition may really crystallise or unmix.", "cell": "Number 5 of 6. One cell's values scatter about the glass's.", "atoms_in_the_cell": {"Ca": 2, "Li": 8, "O": 62, "Si": 28}, "structure": {"method": "A learned potential's quench, last relaxed in r²SCAN+rVV10 by our DFT code.", "cubic_cell_side_angstrom": 11.216, "positions_angstrom": {"Ca": [[4.87, 8.83, 0.74], [1.34, 4.07, 4.69]], "Li": [[4.45, 2.82, 3.65], [10.33, 4.2, 2.41], [1.03, 3.01, 0.7], [7.5, 3.73, 3.29], [9.64, 5.63, 4.37], [1.07, 6.59, 2.71], [6.44, 0.93, 0.04], [2.18, 4.25, 8.17]], "O": [[6.21, 4.18, 7.67], [4.25, 1.13, 2.39], [10.28, 1.8, 6.03], [3.89, 8.59, 5.24], [8.18, 5.91, 7.87], [3.93, 5.97, 2.35], [1.47, 1.0, 6.58], [5.75, 7.57, 6.97], [9.68, 0.96, 10.74], [10.46, 7.04, 8.58], [0.78, 6.26, 4.48], [6.59, 9.99, 7.93], [10.94, 1.64, 8.52], [0.1, 8.78, 5.02], [3.01, 11.07, 4.83], [6.47, 6.51, 1.94], [4.06, 1.05, 6.87], [11.09, 8.2, 2.44], [5.49, 6.72, 4.36], [11.09, 10.74, 3.24], [3.17, 0.56, 9.29], [9.99, 6.72, 6.03], [2.09, 9.14, 3.34], [8.62, 3.77, 6.54], [4.62, 9.83, 3.08], [3.48, 10.37, 0.35], [5.78, 4.27, 3.36], [3.8, 7.49, 10.62], [10.45, 3.17, 0.87], [8.88, 7.36, 1.17], [8.14, 2.31, 4.49], [8.38, 0.75, 8.49], [5.85, 1.11, 8.67], [4.01, 2.99, 8.63], [1.74, 6.16, 9.22], [2.89, 5.06, 11.21], [6.6, 9.04, 5.35], [6.2, 0.67, 3.81], [1.05, 10.89, 10.61], [2.39, 1.59, 0.43], [8.68, 5.23, 2.76], [1.23, 7.27, 6.91], [4.12, 5.45, 8.88], [7.99, 5.21, 0.18], [1.18, 8.72, 9.14], [3.61, 3.41, 1.84], [10.7, 8.79, 11.14], [10.3, 10.32, 9.03], [2.97, 2.52, 4.89], [0.92, 3.54, 6.99], [8.65, 10.98, 4.21], [8.43, 8.36, 7.32], [8.29, 3.68, 9.22], [7.11, 0.7, 6.26], [9.27, 1.21, 2.1], [5.95, 4.14, 10.26], [4.96, 1.91, 11.15], [9.12, 9.83, 1.83], [7.84, 2.59, 0.36], [10.29, 3.86, 4.4], [1.48, 4.82, 2.23], [6.25, 10.75, 1.31]], "Si": [[5.11, 4.18, 8.88], [6.99, 0.34, 7.82], [5.4, 11.2, 2.56], [2.59, 0.17, 10.78], [0.33, 2.05, 7.06], [0.5, 9.28, 3.54], [0.29, 7.26, 5.59], [9.52, 11.02, 2.84], [9.27, 7.0, 7.48], [3.21, 6.18, 10.05], [8.01, 6.05, 1.57], [7.51, 3.89, 10.64], [9.39, 2.95, 5.36], [3.89, 2.0, 1.05], [7.83, 4.34, 7.8], [5.43, 5.78, 3.02], [2.95, 4.86, 1.6], [7.51, 0.81, 4.71], [6.91, 8.75, 6.96], [9.39, 2.03, 0.69], [4.25, 1.38, 8.44], [5.36, 7.92, 5.39], [2.87, 1.18, 5.76], [0.86, 7.29, 8.48], [9.93, 8.55, 1.3], [0.21, 9.68, 10.0], [9.84, 0.65, 9.17], [3.4, 9.69, 4.15]]}}, "density": {"method": "The volume that VASP's r²SCAN+rVV10 gave after the learned potential's quench.", "known_error": "It was 4% from the measured density (root mean square) in 45 oxide glasses and dense films.", "g_per_cm3": 2.25}, "thermal_conductivity": {"method": "Calculated by the harmonic theory of Allen and Feldman, in r²SCAN+rVV10 without spin, by our plane-wave PAW DFT code. That relaxed the cell's atoms again at its volume, to 0.003 eV/Å, and found its force constants by perturbation theory, at 500 eV and Γ. They were interpolated to 4×4×4 wavevectors, with the long-ranged forces of the Born charges. A mode's diffusivity sums its couplings to the others by the heat flux, and we gave that sum's delta function a Gaussian's standard deviation of 1.4 meV, which is four spacings of the lower half of the modes. The modes have Bose–Einstein statistics, and the structure is frozen at every temperature. Anharmonicity, the long free paths of sound waves, any electrons' heat and a film's interfaces are left out.", "known_error": "It usually reads low, and it failed its check on films. For about 55 bulk oxide glasses at room temperature, it gave a median 0.8 of the measured value, and 0.65 to 1.1 for eight in ten. About a quarter of those were measured as diffusivities, which we multiplied by our own heat capacities. For 19 oxide and nitride films the median was 0.8 too, but that range was 0.5 to 1.6, and it predicted the changes between one laboratory's films no better than assuming none. In–Zn and In–Ga–Zn oxides read 0.45 to 0.75, and no oxide of Hf or Zr could be checked. Other temperatures are nearly unchecked, and the cold values can be much lower still, as Si₃N₄'s was at 100 K.", "cautions": ["Some of these results are doubtful; see the notes after them."], "at_300_k_w_per_m_k": 1.02, "along_x_y_and_z_at_300_k_w_per_m_k": [1.06, 0.95, 1.05], "by_temperature_w_per_m_k": {"100 K": 0.528, "150 K": 0.723, "200 K": 0.856, "250 K": 0.951, "300 K": 1.02, "400 K": 1.12, "500 K": 1.18, "600 K": 1.22}, "notes_on_the_results": {"cautions": ["In this cell, some interpolated modes away from Γ are imaginary, and are left out."]}}, "dielectric_response": {"method": "Perturbation theory in r²SCAN+rVV10 by our DFT code, on a shifted 2×2×2 mesh, with the ions' part from the harmonic modes at Γ. One soft mode can dominate that part in a cell.", "known_error": "These weren't themselves checked against measurements. In 356 oxide cells both constants were a median 2% above those of a method in VASP, whose static constant erred by about 25% against measured oxides. That one was 1.6 to 1.8 times too high for five of nine films with much La or Zr, and only 0.4 to 0.6 of the four highest measured constants, those of Nb₂O₅, SrTa₂O₆, LaLuO₃ and a bismuth borate.", "electronic_dielectric_constant": 2.23, "static_dielectric_constant": 5.21, "mean_born_charges_e": {"Ca": 2.31, "Li": 1.04, "O": -1.63, "Si": 3.14}}, "run_times": ["r²SCAN+rVV10 relaxation, perturbation theory with a field and Allen–Feldman sums in our DFT code (100 atoms): 405 s on 16 vCPUs (AMD EPYC)."]}